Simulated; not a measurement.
{"formula": "Hf5NbN6", "space_group": "C2/m", "property": "optical response and colour of a metal", "method": {"name": "r²SCAN", "program": "dft", "known_error": "In our tests on 21 metals, its reflectance near 633 nm missed the measured one by 4 percentage points in the median, but by 19 to 28 in copper, TiN and AuAl₂, and in an earlier test by 38 in VN."}, "notes": ["The spectrum is that of independent particles, without local fields or spin–orbit coupling. The free electrons' damping isn't calculated, but taken as 0.1 eV. The transitions between bands are smeared by 0.1 eV, and their lifetimes, which would smooth peaks and dips, are left out.", "A reflectance is a flat surface's at normal incidence, and the colour is that of its mirror reflection in daylight. They and ε are means over polarisations. The film is free-standing and has that mean ε, and the sunlight is AM1.5G. The sphere is far smaller than the wavelength, and a value for a range is a mean over photon energy.", "The lowest plasmon is taken as the first energy at which ε₁ rises through zero with an ε₂ under 2, or under 5 if that zero is sharp. The strongest peak of energy loss can lie far higher."], "values": {"unscreened_plasma_energy_of_free_electrons_eV": 5.8, "least_unscreened_plasma_energy_over_polarisations_eV": 5.44, "polarisation_of_plasmon_and_onset": "in the direction in which the crystal conducts best", "lowest_plasmon_eV": 3.69, "interband_onset_eV": null, "width_of_clear_window_above_plasmon_eV": 0.0, "reflectance_percent": {"450 nm": 75, "550 nm": 82, "633 nm": 85, "650 nm": 85}, "permittivity_at_633_nm": {"ε1": -21, "ε2": 9.4}, "interband_ε2": {"0.5 eV": 15, "0.75 eV": 96, "1 eV": 97, "1.25 eV": 47, "1.5 eV": 23, "2 eV": 8.3, "3 eV": 2.7, "5 eV": 2.9}, "plasmonic_quality_−ε1/ε2_at_633_nm": 2.2, "colour_CIELAB": {"L*": 93, "a*": -1, "b*": 5, "C*": 6}, "sunlight_absorbed_by_an_opaque_piece_percent": 20, "daylight_through_a_10_nm_film_percent": 38, "width_of_hyperbolic_range_eV": 0.0, "absorption_of_a_small_sphere_in_water_um2_per_um3": {"400 to 700 nm": 32, "700 to 1350 nm": 1.7}, "mean_interband_ε2_from_800_to_2500_nm": 63}, "structure": {"cell": {"a": 5.534, "b": 9.577, "c": 5.505, "beta": 109.23}, "sites": [["Hf", "2a", 0, 0, 0], ["Hf", "4g", 0, 0.3389, 0], ["Hf", "4h", 0, 0.166, 0.5], ["Nb", "2d", 0, 0.5, 0.5], ["N", "4i", 0.2411, 0, 0.7525], ["N", "8j", 0.2429, 0.1721, 0.244]], "relaxed_in": "r²SCAN", "starting_structure": "a calculated one from the Alexandria database"}, "ground_state": {"method": "r²SCAN", "program": "dft", "energy_above_hull_meV_per_atom": 43, "magnetic_order": "none"}, "notes_on_the_results": {"notes": ["The free electrons' plasma energy is 5.80 eV (6.4 at 35° from a, 5.5 at 54° from c and 5.4 along b). The plasmon is given for light polarised in the direction in which the crystal conducts best. That polarisation's ε₁ first rises through zero at 0.61 eV, but with an ε₂ of 55 that is too damped to count as a plasmon. The lowest zero that is sharp, or has little loss, is the plasmon at 3.69 eV.", "Up to 8 eV, the mean ε₂ of the transitions between bands has a local peak of 105 at 0.9 eV. For light polarised in the direction in which the crystal conducts best, the ε₂ of the transitions between bands is already over 1 at 0.3 eV, the lowest energy that is looked at, so no onset is given. It is over 1 at the plasmon, so no clear window, in which it would stay under 1, opens there.", "At 633 nm, depending on the polarisation, the reflectance runs from 82 to 88%, a contrast of 6 points.", "Between 0.5 and 5 eV, a small sphere of it in water absorbs with its most prominent peak at 3.20 eV, where its cross-section for each volume is 140 μm² per μm³ and ε is −2.8 + 1.9i for the polarisation that absorbs most. The sphere's plasmon needs ε₁ near −3.5 and a small ε₂.", "From 0.77 eV to 0.95 eV, ε₁ is negative for one polarisation and positive for another, and that is the widest of several such stretches. But to count as hyperbolic it has to be larger in size than ε₂ in both, and no such range is 0.05 eV wide. Within that stretch it comes nearest at 0.81 eV, where ε is −29 + 157i at 20° from c and 18 + 92i at 39° from a."]}, "run_times": {"this_property": ["r²SCAN single point with independent-particle optics (12 atoms, 8×8×8 k-mesh, 165 bands, k·p interpolation between the k-points): 57 s on 16 vCPUs (AMD EPYC)."]}}